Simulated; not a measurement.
{"formula": "Ba3Yb2MoO9", "space_group": "P-3m1", "property": "magnetic ground state among collinear orders", "method": {"name": "r²SCAN", "program": "dft", "known_error": "On compounds of Ce, Yb and the actinides in our tests, it told rightly whether a magnet has a net moment or is an antiferromagnet in 29 of 41, and gave moments to 30 of 43 that have no magnetic order. Its competing phases and elements may have used any of our builds. Put on one zero, their energies agreed within 0.13 meV per atom in nine of ten, but about one magnetic run in fifty ended in another state."}, "notes": ["The moments are spins alone, and a site's is that within a sphere whose radius is about 0.4 of its atom's shortest bond.", "The values with spin–orbit coupling rest on a further run, with no atom moved and the spins started along c. All the others leave it out.", "r²SCAN binds trivalent Yb too weakly, by about 0.6 eV for each Yb atom beyond its usual error, and divalent YbCl₂ by 0.4, in our tests against measurement. It also puts Yb's filled 4f levels too high, which narrows the gap of a compound of divalent Yb or closes it.", "Beside the open 4f shell of trivalent Ce, Eu or Yb, the gap in r²SCAN usually opens at the 4f levels, and was 4 to 8 times too narrow in our tests on five oxides.", "With spin–orbit coupling a gap in r²SCAN is usually too narrow, so it needn't be nearer the real one than the gap without."], "caution": "Some of these results are doubtful; see the notes after them.", "values": {"magnetic_order": "antiferromagnetic", "kind_of_order_is_decided_in_this_method": false, "net_moment_μB_per_formula_unit": 0.0, "site_moments_μB": {"Yb": [0.93, -0.93]}, "with_spin_orbit": {"sizes_of_spin_moments_μB": {"Yb": 0.86}}, "without_it_on_the_same_k_points": {"sizes_of_spin_moments_μB": {"Yb": 0.93}}, "list_of_orders_from_another_structure_or_filling": [{"order": "the ground state's order (spins opposed in 1/3 of the Yb–Yb pairs at 4.24 Å, 2/3 at 5.95 Å, 2/3 at 7.31 Å and all at 7.35 Å)", "energy_meV_per_magnetic_atom": -190}, {"order": "spins opposed in 1/3 of the Yb–Yb pairs at 4.24 Å, 5/9 at 5.95 Å, 2/3 at 7.31 Å and none at 7.35 Å", "energy_meV_per_magnetic_atom": -190}, {"order": "spins opposed in 1/3 of the Yb–Yb pairs at 4.24 Å, 5/9 at 5.95 Å, all at 7.31 Å and none at 7.35 Å", "energy_meV_per_magnetic_atom": -188}, {"order": "spins opposed in 2/3 of the Yb–Yb pairs at 4.24 Å, 2/3 at 5.95 Å, none at 7.31 Å and none at 7.35 Å", "energy_meV_per_magnetic_atom": -188}, {"order": "parallel spins", "energy_meV_per_magnetic_atom": 0}, {"order": "spins opposed in all of the Yb–Yb pairs at 4.24 Å, none at 5.95 Å, all at 7.31 Å and all at 7.35 Å", "energy_meV_per_magnetic_atom": 78}]}, "structure": {"cell": {"a": 5.968, "c": 7.312}, "sites": [["Ba", "1a", 0, 0, 0], ["Ba", "2d", "1/3", "2/3", 0.3193], ["Yb", "2d", "1/3", "2/3", 0.8314], ["Mo", "1b", 0, 0, 0.5], ["O", "3e", 0.5, 0, 0], ["O", "6i", 0.1531, 0.8469, 0.6503]], "relaxed_in": "r²SCAN", "starting_structure": "a guess, made by putting other elements into another crystal's structure, and relaxing or resizing it with learned potentials"}, "ground_state": {"method": "r²SCAN", "program": "dft", "energy_above_hull_meV_per_atom": 0}, "notes_on_the_results": {"notes": ["By their coarse meshes of k-points, the list's energies can be several meV off.", "The magnetic order is undecided, since the lowest states are too close to rank with confidence. One of them has a net moment of 2.0 μB per formula unit, and the values are for another. Spins are opposed in 1/3 of the Yb–Yb pairs at 4.24 Å and in 2/3 at 5.95 Å. The pairs that O bridges at over 140° are Yb–O–Yb at 4.24 Å (180°), 1/3 opposed.", "This is the lowest state found from 15 collinear starts. The list's distances and energies, per Yb, are from rougher runs with fewer k-points, on the structure to which parallel spins first relaxed. With the two compared states relaxed and with the full k-points, this state lies 0.6 meV per Yb below parallel spins. The gap depends on the order: in r²SCAN and on the same k-points, another state, with a net moment of 2.0 μB per formula unit, has a gap that is 0.13 eV narrower. The list leaves out further states, from −188 up. In the list, the states at 0 and +78 are metals.", "Parallel spins gain 194 meV per Yb on leaving the crystal's symmetry, under which the electrons share a degenerate level's orbitals equally. That comes from filling some of those orbitals rather than others, together with the distortion, and mostly from the filling if the atoms hardly move. The comparison of the orders allows for it.", "Spin–orbit coupling, which the search of orders leaves out, splits an f shell's levels by itself, so the real crystal may gain nothing by distorting.", "In its magnetic order, a distortion shifts atoms by up to 0.05 Å, which is averaged out in the structure that is given.", "The list is from before parallel spins gained 194 meV per Yb, so its differences hold much of that gain, and aren't couplings of the spins.", "The ground state's band edges weren't searched for again with spin–orbit coupling, so its gap with that may be too wide."]}}